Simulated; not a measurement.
{"material": "amorphous SrTiO₃ on monolayer WS₂", "family": "amorphous insulators on monolayer channels", "design": {"channel": "WS2", "host": "Ti", "guest": "Sr", "share": 0.5, "nitrogen": 0}, "what": "one cell of amorphous SrTiO₃", "formula": "Sr21Ti21O63", "method": "Quenched from the melt with the learned potential PET-MAD, which also gave the vibrations, and relaxed with its cell in r²SCAN (our DFT code). The gap with vibrations is from one snapshot, so its difference from the gap at rest is noisy. A gap is at Γ. It passes over one filled level for every 20 anions, and up to as many empty ones that are spread over fewer than ten atoms. The optical permittivity is from r²SCAN in VASP.", "check_against_measurements": {"summary": "This method failed its check, against 20 barriers for holes by photoemission on MoS₂ and WS₂ of one or more layers. A change of insulator was 1.31 eV off (root mean square), where 0.5 was allowed and predicting no change gives 1.28. The values were 1.0 eV off, and the worst, one each of TiO₂ and ZnO, 2.5 eV. Three changes of channel on silica were 0.95 eV off, against 0.57. Six conduction edges by internal photoemission were from 0.4 eV too low to 1.4 eV too high. These figures are from before hydrogen was tethered to the anions in the melt. The channel's gap, which the barrier for electrons subtracts, is unchecked, as are the density, the permittivity and the bonds.", "properties": {}}, "caveats": ["By our own rule, a cell is partly crystallised if its cations' strongest Bragg peak is over half a perfect crystal's. Glassy ones have 0.15 to 0.4 of it, and some lie between.", "The hybrid's gaps of these glasses can miss those of real films by about 2 eV either way. Silica's is 9.9 eV against a measured 8.9 (Afanas'ev and Stesmans, 2000)."], "quench_ps": 13.8, "partly_crystallised": false, "density_g_cm3": 3.882, "optical_permittivity_zz": 3.524, "gap_ev": {"r2scan": 3.399, "hse06": 4.624, "dielectric_dependent_pbe0": 5.723, "dielectric_dependent_pbe0_with_vibrations": 5.755}, "cations": {"Sr": {"anions_around": 6.714, "median_bond_angstrom": 2.563}, "Ti": {"anions_around": 4.857, "median_bond_angstrom": 1.881}}, "largest_force_left_ev_angstrom": 0.039, "structure_from_learned_potential": {"lattice_angstrom": [[11.853, 0.0, 0.0], [0.0, 11.853, 0.0], [0.0, 0.0, 11.853]], "sites_fractional": [["Sr", 0.5466, 0.7989, 0.9155], ["O", 0.7799, 0.3578, 0.6144], ["O", 0.7241, 0.2948, 0.3163], ["Sr", 0.3152, 0.8344, 0.634], ["Ti", 0.9319, 0.1121, 0.8586], ["O", 0.4124, 0.0422, 0.5954], ["O", 0.0234, 0.083, 0.153], ["Ti", 0.1325, 0.2957, 0.4653], ["O", 0.3348, 0.6003, 0.3844], ["O", 0.8856, 0.0576, 0.6976], ["O", 0.1172, 0.1587, 0.3962], ["O", 0.6496, 0.6021, 0.6703], ["O", 0.3431, 0.7646, 0.0089], ["O", 0.6949, 0.6688, 0.007], ["Ti", 0.8131, 0.9135, 0.7099], ["Sr", 0.0831, 0.3427, 0.7433], ["Ti", 0.5365, 0.5318, 0.7426], ["O", 0.0952, 0.4599, 0.9267], ["Sr", 0.3503, 0.2694, 0.9542], ["Ti", 0.9052, 0.4133, 0.5277], ["O", 0.9472, 0.9463, 0.8756], ["Sr", 0.2127, 0.0046, 0.2352], ["Sr", 0.8224, 0.9653, 0.0992], ["Ti", 0.8079, 0.2059, 0.6466], ["O", 0.3722, 0.0649, 0.0793], ["O", 0.2729, 0.6325, 0.6655], ["O", 0.1992, 0.9996, 0.6977], ["Ti", 0.5859, 0.3354, 0.2014], ["O", 0.169, 0.4451, 0.5649], ["O", 0.2788, 0.4271, 0.7817], ["O", 0.9994, 0.3863, 0.3914], ["O", 0.4154, 0.8897, 0.7971], ["Sr", 0.3481, 0.2536, 0.259], ["Sr", 0.8056, 0.5188, 0.7709], ["O", 0.184, 0.6517, 0.1644], ["Ti", 0.291, 0.1136, 0.6723], ["O", 0.1327, 0.8519, 0.4919], ["O", 0.4549, 0.4626, 0.6233], ["O", 0.092, 0.7977, 0.9998], ["Ti", 0.326, 0.7249, 0.1522], ["Sr", 0.5496, 0.5272, 0.0196], ["O", 0.347, 0.1414, 0.8071], ["Sr", 0.9338, 0.1785, 0.3217], ["Sr", 0.5562, 0.8391, 0.2676], ["Ti", 0.4692, 0.0755, 0.4539], ["Ti", 0.0025, 0.8054, 0.8491], ["O", 0.7526, 0.8291, 0.3433], ["Sr", 0.1481, 0.5413, 0.3483], ["O", 0.7992, 0.4961, 0.4457], ["O", 0.9796, 0.325, 0.117], ["Ti", 0.6734, 0.1582, 0.3606], ["Ti", 0.8408, 0.6494, 0.0189], ["Sr", 0.7451, 0.6875, 0.5004], ["Sr", 0.7163, 0.2796, 0.9209], ["O", 0.9726, 0.5794, 0.1249], ["O", 0.4634, 0.3537, 0.1073], ["O", 0.7681, 0.1405, 0.488], ["O", 0.7685, 0.0571, 0.2836], ["O", 0.9317, 0.9582, 0.4212], ["O", 0.5949, 0.9972, 0.4052], ["O", 0.8453, 0.1279, 0.9768], ["O", 0.4608, 0.6415, 0.1794], ["O", 0.3447, 0.8448, 0.2351], ["O", 0.9144, 0.6778, 0.8882], ["O", 0.5672, 0.1727, 0.2117], ["O", 0.1356, 0.7806, 0.7844], ["O", 0.7496, 0.8961, 0.5682], ["O", 0.0718, 0.8414, 0.2429], ["Ti", 0.0656, 0.1976, 0.0673], ["O", 0.5685, 0.6648, 0.3961], ["O", 0.2294, 0.3578, 0.3705], ["Ti", 0.0505, 0.737, 0.1284], ["Ti", 0.7709, 0.9521, 0.4198], ["O", 0.614, 0.4378, 0.8353], ["O", 0.5549, 0.1551, 0.9581], ["Ti", 0.9899, 0.4546, 0.0279], ["O", 0.8895, 0.7703, 0.1042], ["O", 0.2019, 0.2201, 0.6038], ["O", 0.4644, 0.6141, 0.8493], ["O", 0.6824, 0.1842, 0.7177], ["O", 0.8509, 0.4799, 0.97], ["O", 0.5237, 0.4288, 0.3147], ["O", 0.0724, 0.1627, 0.9098], ["Sr", 0.0713, 0.6712, 0.6126], ["Sr", 0.6146, 0.3992, 0.5035], ["O", 0.6877, 0.4034, 0.1172], ["O", 0.5975, 0.9431, 0.0864], ["Ti", 0.4677, 0.5793, 0.3271], ["O", 0.8905, 0.2514, 0.7899], ["Sr", 0.2504, 0.6246, 0.8772], ["O", 0.7009, 0.9073, 0.8055], ["Sr", 0.5427, 0.0492, 0.7716], ["Sr", 0.8432, 0.4552, 0.2569], ["Ti", 0.2972, 0.4843, 0.6432], ["Sr", 0.2644, 0.9489, 0.9074], ["O", 0.3603, 0.0718, 0.3564], ["O", 0.9822, 0.6886, 0.4215], ["O", 0.5363, 0.2121, 0.4415], ["O", 0.9731, 0.2633, 0.5644], ["Sr", 0.0518, 0.0502, 0.5655], ["O", 0.2059, 0.2278, 0.1047], ["O", 0.9183, 0.7969, 0.7041], ["Ti", 0.5227, 0.0779, 0.0841], ["Ti", 0.0231, 0.83, 0.3926], ["O", 0.9564, 0.5044, 0.6374]]}, "structure_after_r2scan": {"lattice_angstrom": [[11.777, 0.146, -0.268], [0.146, 11.764, -0.229], [-0.268, -0.229, 11.907]], "sites_fractional": [["Sr", 0.5465, 0.8029, 0.9134], ["O", 0.7774, 0.3535, 0.6166], ["O", 0.7232, 0.2946, 0.3207], ["Sr", 0.3113, 0.8479, 0.6379], ["Ti", 0.9439, 0.103, 0.8562], ["O", 0.4134, 0.0571, 0.5989], ["O", 0.0037, 0.063, 0.1637], ["Ti", 0.1305, 0.3015, 0.4627], ["O", 0.3195, 0.609, 0.2895], ["O", 0.892, 0.0477, 0.6959], ["O", 0.1135, 0.1571, 0.4013], ["O", 0.6354, 0.6014, 0.6602], ["O", 0.358, 0.77, 0.0079], ["O", 0.7222, 0.6545, 0.9689], ["Ti", 0.8149, 0.9051, 0.7205], ["Sr", 0.0763, 0.3469, 0.7495], ["Ti", 0.5333, 0.5299, 0.7384], ["O", 0.1119, 0.3815, 0.9683], ["Sr", 0.3026, 0.2752, 0.9736], ["Ti", 0.8999, 0.4108, 0.5387], ["O", 0.916, 0.9375, 0.8712], ["Sr", 0.1925, 0.0019, 0.2546], ["Sr", 0.8208, 0.965, 0.0886], ["Ti", 0.8094, 0.1997, 0.6467], ["O", 0.3867, 0.0865, 0.0494], ["O", 0.274, 0.6446, 0.6606], ["O", 0.1996, 0.0229, 0.6971], ["Ti", 0.586, 0.3393, 0.1941], ["O", 0.1619, 0.4684, 0.5486], ["O", 0.2513, 0.4527, 0.7815], ["O", 0.9911, 0.3838, 0.3977], ["O", 0.4138, 0.9037, 0.8024], ["Sr", 0.3524, 0.2482, 0.261], ["Sr", 0.8028, 0.5527, 0.775], ["O", 0.1871, 0.6521, 0.0957], ["Ti", 0.2933, 0.1347, 0.6741], ["O", 0.1271, 0.8473, 0.4991], ["O", 0.4422, 0.4536, 0.6262], ["O", 0.0849, 0.8493, 0.0109], ["Ti", 0.3306, 0.7216, 0.145], ["Sr", 0.5587, 0.528, 0.0091], ["O", 0.3514, 0.1755, 0.8073], ["Sr", 0.9251, 0.1799, 0.3213], ["Sr", 0.5471, 0.8543, 0.2623], ["Ti", 0.471, 0.0811, 0.4597], ["Ti", 0.0037, 0.8045, 0.8614], ["O", 0.7414, 0.8225, 0.3451], ["Sr", 0.1367, 0.5391, 0.3341], ["O", 0.7919, 0.5006, 0.4589], ["O", 0.9658, 0.306, 0.1358], ["Ti", 0.6705, 0.1592, 0.36], ["Ti", 0.8615, 0.6325, 0.0247], ["Sr", 0.7238, 0.693, 0.5024], ["Sr", 0.7371, 0.288, 0.917], ["O", 0.9791, 0.5581, 0.1426], ["O", 0.4604, 0.3591, 0.101], ["O", 0.7731, 0.1355, 0.4882], ["O", 0.7579, 0.0521, 0.2821], ["O", 0.9331, 0.9518, 0.4062], ["O", 0.5961, 0.9991, 0.4145], ["O", 0.875, 0.1366, 0.9835], ["O", 0.4902, 0.6573, 0.1664], ["O", 0.3353, 0.8476, 0.2256], ["O", 0.9743, 0.664, 0.9262], ["O", 0.5629, 0.1777, 0.2133], ["O", 0.1316, 0.7958, 0.79], ["O", 0.7713, 0.8909, 0.5661], ["O", 0.0885, 0.8098, 0.2512], ["Ti", 0.0464, 0.1707, 0.0756], ["O", 0.5389, 0.6782, 0.401], ["O", 0.2234, 0.355, 0.3648], ["Ti", 0.0592, 0.7439, 0.11], ["Ti", 0.7721, 0.9485, 0.4199], ["O", 0.6247, 0.4436, 0.8277], ["O", 0.6015, 0.1499, 0.9668], ["Ti", 0.9963, 0.4257, 0.0476], ["O", 0.8923, 0.7617, 0.1104], ["O", 0.2096, 0.2461, 0.6033], ["O", 0.4647, 0.6156, 0.8453], ["O", 0.6881, 0.18, 0.7185], ["O", 0.8719, 0.4654, 0.9605], ["O", 0.5296, 0.4376, 0.3091], ["O", 0.0874, 0.1237, 0.9201], ["Sr", 0.0643, 0.6676, 0.615], ["Sr", 0.6088, 0.4072, 0.5046], ["O", 0.6906, 0.4066, 0.1181], ["O", 0.5998, 0.9408, 0.0847], ["Ti", 0.4691, 0.5876, 0.3012], ["O", 0.9033, 0.2415, 0.7909], ["Sr", 0.2573, 0.6418, 0.8774], ["O", 0.6896, 0.9055, 0.7922], ["Sr", 0.5411, 0.0623, 0.7816], ["Sr", 0.8381, 0.462, 0.2714], ["Ti", 0.2859, 0.4925, 0.6436], ["Sr", 0.2624, 0.9648, 0.915], ["O", 0.3648, 0.0673, 0.3539], ["O", 0.9789, 0.6794, 0.4224], ["O", 0.5321, 0.2184, 0.4393], ["O", 0.974, 0.264, 0.5695], ["Sr", 0.0463, 0.0518, 0.561], ["O", 0.1882, 0.1885, 0.1312], ["O", 0.8987, 0.7642, 0.7309], ["Ti", 0.5363, 0.0844, 0.0772], ["Ti", 0.022, 0.8176, 0.3908], ["O", 0.9555, 0.4998, 0.6545]]}, "run_times": ["r²SCAN and HSE06 on the channel in our DFT code, 2 runs (3 to 12 atoms): 22 to 28 s each on 16 vCPUs (AMD EPYC, Intel Xeon).", "melt, quench and vibrations of the glass with PET-MAD, 6 runs (105 atoms): 3,037 to 3,179 s each on 4 vCPUs (AMD EPYC).", "r²SCAN relaxation of the glass in our DFT code, 6 runs (105 atoms): 158 to 1,038 s each on 16 vCPUs (AMD EPYC, Intel Xeon).", "levels of the glass in our DFT code, once with HSE06 and twice with dielectric-dependent PBE0, 6 runs (105 atoms): 430 to 1,844 s each on 16 vCPUs (AMD EPYC, Intel Xeon).", "melt and quench of the film with PET-MAD, 16 runs (127 atoms): 1,414 to 2,764 s each on 4 vCPUs (AMD EPYC, Intel Xeon).", "relaxation of the sheet on the film with PET-MAD and D3, 16 runs (163 atoms): 468 to 763 s each on 4 vCPUs (AMD EPYC).", "r²SCAN+rVV10 relaxation of the stack in our DFT code, 16 runs (163 atoms): 71 to 188 s each on 16 vCPUs (AMD EPYC, Intel Xeon)."]}